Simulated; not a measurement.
{"formula": "Sr5MnFe4O10", "space_group": "Fmmm", "property": "orbital make-up of the electronic states", "method": {"name": "r²SCAN+U (U = 1.7 eV on Mn and 2.5 eV on Fe), with Löwdin's projections of the states", "program": "our DFT code", "known_error": "In our tests on eleven compounds of Cr to Ni, VASP's U, which acts on other orbitals than our DFT code's, gave the d states 1 to 9 points more of the valence edge, in one made the lowest empty state another band's, and moved the d states' centre up by up to 0.4 eV and the anion's p down by up to 0.6 in the five where those were compared, while another choice of orbitals often changes a share by 10 to 60% of itself."}, "notes": ["Our DFT code projects the states on free atoms' orbitals, made orthogonal by Löwdin's method, and our own script averages over energy, so counts and shares are approximate.", "A shell's centre is the mean energy of the middle 80% of its filled states, over all its element's atoms, and its marks are the means around their 10% and 90% points. Its count includes its share of the bonds, so a formally empty shell has one too.", "What a shell has below the lowest energy that is counted, as in the 2s bands of N, O and F, is left out, so its count can be short.", "Energies are from the valence-band top, and states are counted down to −12 eV. A shell may have gaps between its marks, so its centre is a mean and needn't be a level. Weight in a distant band can pull a mark far out, and the centre too.", "The U lowers the filled states of the shell that it acts on and raises the empty ones, so these figures depend on its size.", "The shares of the highest filled and the lowest empty state are means over any states that are degenerate with them. Those within 0.3 eV can differ, since a flatter band nearby can outweigh that state.", "The rest of the states lies in shells that aren't named, such as most elements' outer s, or in no orbital, as between the atoms. Most metals' empty p shells aren't projected on, so their neighbours' counts and shares take in part of that weight.", "The empty d shell of Sr is projected on for the shares, and not for the counts.", "The d shell of Sr is wide enough to take in part of the neighbours' states, so its weight in the filled states can be too high.", "The remaining notes are on the crystal's structure and ground state.", "In our tests on oxides, the gap in r²SCAN with a U missed measured ones by 0.5 eV on average, and was about as often too wide as too narrow.", "r²SCAN+U can choose the wrong magnetic order, or give one to a crystal that really has none."], "caution": "The crystal's structure or ground state is in some doubt; see the notes after the results.", "values": {"filled_shells": {"Mn 3d": {"electrons_per_atom": 5.2, "centre_eV": -3.37, "lower_mark_eV": -5.4, "upper_mark_eV": -0.9}, "Fe 3d": {"electrons_per_atom": 6.1, "centre_eV": -4.62, "lower_mark_eV": -6.5, "upper_mark_eV": -1.4}, "O 2p": {"electrons_per_atom": 5.3, "centre_eV": -3.55, "lower_mark_eV": -5.9, "upper_mark_eV": -1.9}}, "shares_within_0.3_eV_of_the_valence_band_top_percent": {"Mn 3d": 53, "O 2p": 25, "Sr 4d": 8, "Fe 3d": 2, "the rest": 12}, "shares_within_0.3_eV_of_the_conduction_band_bottom_percent": {"Sr 4d": 85, "Fe 3d": 3, "O 2p": 2, "Mn 3d": 1, "the rest": 11}, "shares_of_the_highest_filled_state_percent": {"Mn 3d": 46, "O 2p": 45, "Fe 3d": 4, "the rest": 6}, "shares_of_the_lowest_empty_state_percent": {"Sr 4d": 90, "the rest": 10}, "other_spins_edge_below_the_valence_band_top_eV": 0.07, "other_spins_edge_above_the_conduction_band_bottom_eV": 0.04, "top_and_bottom_have_opposite_spins": false}, "structure": {"cell": {"a": 6.904, "b": 8.031, "c": 39.998}, "sites": [["Sr", "8f", 0.25, 0.25, 0.25], ["Sr", "16j", 0.25, 0.25, 0.0498], ["Sr", "16j", 0.25, 0.25, 0.1499], ["Mn", "4a", 0, 0, 0], ["Mn", "4b", 0, 0, 0.5], ["Fe", "8i", 0, 0, 0.0999], ["Fe", "8i", 0, 0, 0.2], ["Fe", "8i", 0, 0, 0.3], ["Fe", "8i", 0, 0, 0.4], ["O", "8h", 0, 0.2383, 0], ["O", "8i", 0, 0, 0.0488], ["O", "8i", 0, 0, 0.1501], ["O", "8i", 0, 0, 0.25], ["O", "8i", 0, 0, 0.3502], ["O", "8i", 0, 0, 0.4492], ["O", "16m", 0, 0.2474, 0.1], ["O", "16m", 0, 0.2498, 0.3]], "relaxed_in": "r²SCAN+U (U = 1.7 eV on Mn and 2.5 eV on Fe)", "starting_structure": "a calculated one from the Materials Project"}, "ground_state": {"method": "r²SCAN+U", "program": "our DFT code", "energy_above_hull_meV_per_atom": 42, "magnetic_order": "ferrimagnetic"}, "notes_on_the_results": {"notes": ["The remaining notes are on the crystal's structure and ground state.", "The lowest calculated mixture of competing phases rests on the fitted energy of Fe, with which that metal's compounds are usually off by 0.1 eV for each of its atoms, and seldom by over 0.3. Alloys and other metal-rich compounds of Fe are left out in r²SCAN+U, and one of them might lower the mixture.", "The electrons with a U may settle in several states, and this is the lowest that a search found in this cell."]}, "run_times": {"this_property": ["Our DFT code, r²SCAN+U single point with density of states, 2 runs (40 atoms, 6×6×6 k-mesh, 11×11×11 k-mesh for the density of states, spin-polarised): 10 to 13 min each on 16 vCPUs (AMD EPYC).", "Of these, the runs added for the analysis of the shells (methods run: r²SCAN+U) used 2.8 vCPU-hours.", "Of these, the runs added for the analysis of the band edges (methods run: r²SCAN+U) used 3.5 vCPU-hours.", "A calculation may also rest on runs that weren't added for it."]}}